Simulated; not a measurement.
{"formula": "La3MnAlSe7", "space_group": "P6_3", "property": "magnetic ordering temperature, exchange couplings and magnons", "method": {"name": "r²SCAN linear response, with a classical Monte Carlo", "program": "The DFT code and UppASD 6.0.2"}, "notes": ["These values belong to the calculated collinear order, which may well not be the real one, and another order would have others.", "The spins are turned slightly, with all the electrons free to relax, and the energy is mapped on E = −Σ J e·e over pairs of unit vectors, so a positive J favours parallel spins.", "The magnons are from linear spin-wave theory without anisotropy.", "The Curie–Weiss temperature is much rougher than an ordering temperature, and can have the wrong sign where couplings compete.", "A coupling's neighbours are the number of such pairs that an atom of its first site has, on average.", "With the same couplings, quantum spins S would have mean-field and Curie–Weiss temperatures (S + 1)/S times as large as these classical ones.", "The remaining notes are on the crystal's structure and ground state.", "Without a U, the gap in r²SCAN+rVV10 of a compound with moments on an open d shell can be several times too narrow.", "r²SCAN+rVV10 can choose the wrong magnetic order, or give one to a crystal that really has none."], "caution": "Some of these results are doubtful; see the notes after them.", "values": {"neel_temperature_K": null, "mean_field_temperature_K": 293, "curie_weiss_temperature_K": -302, "model_keeps_the_order": true, "magnon_bandwidth_meV": 30, "fastest_magnon_speed_km_per_s": 15, "slowest_magnon_speed_km_per_s": 1.2, "mean_spins_with_what_they_induce_μB": {"Mn": 4.94}, "chief_couplings": [{"pair": "Mn–Mn", "distance_Å": 3.17, "neighbours": 2, "spins": "opposed", "J_meV": -38.2}, {"pair": "Mn–Mn", "distance_Å": 6.34, "neighbours": 2, "spins": "parallel", "J_meV": -0.5}, {"pair": "Mn–Mn", "distance_Å": 9.51, "neighbours": 2, "spins": "opposed", "J_meV": -0.2}, {"pair": "Mn–Mn", "distance_Å": 11.05, "neighbours": 12, "spins": "opposed", "J_meV": -0.03}]}, "structure": {"cell": {"a": 10.582, "c": 6.339}, "sites": [["La", "6c", 0.1456, 0.3749, 0], ["Mn", "2a", 0, 0, 0.2841], ["Al", "2b", "1/3", "2/3", 0.4156], ["Se", "2b", "1/3", "2/3", 0.7855], ["Se", "6c", 0.0942, 0.2391, 0.5428], ["Se", "6c", 0.0949, 0.5755, 0.2724]], "relaxed_in": "r²SCAN+rVV10", "starting_structure": "a guess, made by putting other elements into another crystal's structure, and relaxing or resizing it with learned potentials"}, "ground_state": {"method": "r²SCAN+rVV10", "program": "dft", "energy_above_hull_meV_per_atom": 0, "magnetic_order": "antiferromagnetic"}, "notes_on_the_results": {"notes": ["In this calculation it is an insulator.", "All of one atom's couplings add up to: Mn +75.8 meV. In such a sum each counts as positive where it favours this order. The model fades them out between 7 and 14 Å, and each sum is of the faded ones, though the chief couplings are given whole. In the model, parallel spins lie 77 meV per spin above this order, with the structure held.", "In the model this order is stable against every small turn, so no spiral, canting or other order lies lower.", "In a classical Monte Carlo (UppASD) it orders at 17 K, against 293 K in mean field. Its couplings of over a twentieth of the strongest join the spins only into chains. The Monte Carlo's figure then rests on what little holds the order together, and on the shape of the sample that was simulated, so it isn't given as a value. Whether and where the real crystal orders would also depend on quantum fluctuations and on the anisotropy, which is left out.", "The response is on a k-mesh of 45 points, with a smearing of 0.05 eV.", "For Cr, Mn, Fe and Ni, r²SCAN's couplings are usually too strong (judging by Alaei et al., arXiv:2504.15764). Classical spins order too low, which partly hides that in the temperature."]}, "run_times": {"this_property": ["r²SCAN single point (24 atoms, 45 k-points, spin-polarised, light settings): 23 s on 16 vCPUs (AMD EPYC).", "r²SCAN single point with exchange couplings (24 atoms, 45 k-points, spin-polarised): 12 min on 16 vCPUs (Intel Xeon).", "UppASD, classical Heisenberg Monte Carlo temperature scan with the model's ground state and spin waves (2 spins and 38 couplings per cell, supercells of some thousands of spins): 2.8 min on 2 vCPUs (AMD EPYC).", "Together these used 3.4 vCPU-hours."]}}